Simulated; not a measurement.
{"title": "La dissolved in RhAl", "series": ["Guests in RhAl, on the Al site", "Guests in RhAl, on the Rh site", "La in intermetallic compounds, on a host atom's site"], "method": "Plane-wave PAW DFT in our DFT code, in a neutral periodic cell of the ideal crystal, of fixed size, at 0 K, with no zero-point energy or spin–orbit coupling. The learned potential PET-OMat-S 1.0 proposed starting structures, and gives none of the values. r²SCAN relaxed them with quicker settings: a 2×2×2 k-mesh, a smearing of 0.2 eV, coarser grids, larger cores for a host's late metals, and plane waves that fade out around 390 eV. r²SCAN's energies are single points at those structures, on a 8×8×8 mesh (interpolated from a coarser one) with that cutoff at 450 eV and a search for lower electronic and magnetic states, and are extrapolated from a smearing of 0.1 eV to none. PBEsol, RPBE and optB86b-vdW gave single points on the coarse mesh, with spin only where r²SCAN has moments and with those structures stretched to each one's own lattice, and take r²SCAN's correction for the mesh.", "definitions": "A solution energy is that of putting one guest atom in the crystal, and is positive where that costs energy. The guest comes from double hexagonal close-packed La. A removed host atom goes to a reservoir at either of two limits. Each is where the host meets that pure element (face-centred cubic Rh; face-centred cubic Al) or, if that comes first, where the other element's vacancies cost nothing. Each method has its own limits, which are named as in r²SCAN. These are outer bounds, which ignore antisites, the host's other compounds and any that the guest would form. A relaxation volume is by how much the defect would swell a free crystal, from the cell's pressure. The strain energy is roughly what that swelling would take off the solution energy, and hasn't been taken off. A route's highest saddle includes the making of any vacancy, and so is its activation energy in equilibrium, along its easiest direction. Routes and sites that aren't listed aren't compared, and may be lower.", "known_errors": "These solution energies haven't been checked against measurements. In compounds, activation energies were on average 51% off the measured ones, and 9 of 10 were too high. That misses our mark for the values. In tests, a final mesh 1.6 times as dense moved 9 solution energies by 0.03 eV on average (0.9% of their size, and 0.06 eV at most). Cells of twice the size moved 15 solution energies by 0.05 eV on average (1.4% of their size, and 0.19 eV at most). VASP in our DFT code's place moved 9 solution energies by 0.01 eV on average (0.3% of their size, and 0.03 eV at most).", "doubts": ["Some of these results are doubtful; see the notes after them."], "host": {"name": "RhAl", "structure": "CsCl type", "space_group": "Pm-3m (221)", "r²SCAN lattice constants, Å": [2.979, 2.979, 2.979], "r²SCAN bulk modulus, GPa": 213, "supercell": "108 sites, at least 12.64 Å from their images", "formation energy, eV per atom": {"r²SCAN": -1.16, "PBEsol": -1.09, "RPBE": -1.06, "optB86b-vdW": -1.07}, "r²SCAN mean Bader charges, e": {"Rh": -2.15, "Al": 2.15}, "r²SCAN chemical potentials, in eV from the pure elements'": {"Rh-rich (where Al vacancies cost nothing)": {"Rh": -0.2, "Al": -2.13}, "Al-rich (where Rh vacancies cost nothing)": {"Rh": -1.98, "Al": -0.34}}}, "sites": {"on the Rh site": {"solution energy, eV": {"against pure Rh": {"r²SCAN": 6.48, "PBEsol": 5.98, "RPBE": 5.72, "optB86b-vdW": 5.85}, "Rh-rich (where Al vacancies cost nothing)": {"r²SCAN": 6.28, "PBEsol": 5.98, "RPBE": 5.48, "optB86b-vdW": 5.73}, "Al-rich (where Rh vacancies cost nothing)": {"r²SCAN": 4.5, "PBEsol": 4.04, "RPBE": 3.9, "optB86b-vdW": 4.0}}, "agreement": "r²SCAN, PBEsol, RPBE and optB86b-vdW put its value against pure Rh from 5.72 to 6.48 eV, a spread of 12% of r²SCAN's value.", "in r²SCAN": {"guest's nearest atoms' distances, Å": {"Al": [2.82, 2.82, 2.82, 2.82, 2.82, 2.82, 2.82, 2.83], "Rh": [2.98, 2.98, 2.98, 2.98, 2.99, 2.99]}, "guest's Bader charge, e": 0.76, "guest's Bader volume, Å³": 18.4, "guest's moment, μB": 0.0, "relaxation volume, Å³": 23.0, "those distances in the perfect crystal, Å": {"Al": [2.58, 2.58, 2.58, 2.58, 2.58, 2.58, 2.58, 2.58], "Rh": [2.98, 2.98, 2.98, 2.98, 2.98, 2.98]}, "guest's distance from the site, Å": 0.0, "largest move of a host atom, Å": 0.25, "strain energy of the fixed cell, eV": 0.25, "atoms around the guest (x y z from it, Å)": "Al 1.63 -1.63 -1.63; Al 1.63 -1.63 1.63; Al -1.63 -1.63 1.63; Al -1.63 1.63 1.63; Al -1.63 -1.63 -1.63; Al 1.63 1.63 1.63; Al -1.63 1.63 -1.63; Al 1.63 1.63 -1.63; Rh 0.00 -2.98 0.00; Rh 2.98 0.00 0.00; Rh -2.98 0.00 0.00; Rh 0.00 2.98 0.00; Rh 0.00 0.00 2.99; Rh 0.00 0.00 -2.99"}}, "on the Al site": {"solution energy, eV": {"against pure Al": {"r²SCAN": 3.83, "PBEsol": 3.41, "RPBE": 3.27, "optB86b-vdW": 3.27}, "Rh-rich (where Al vacancies cost nothing)": {"r²SCAN": 1.71, "PBEsol": 1.23, "RPBE": 1.38, "optB86b-vdW": 1.25}, "Al-rich (where Rh vacancies cost nothing)": {"r²SCAN": 3.49, "PBEsol": 3.17, "RPBE": 2.96, "optB86b-vdW": 2.98}}, "agreement": "r²SCAN, PBEsol, RPBE and optB86b-vdW put its value against pure Al from 3.27 to 3.83 eV, a spread of 15% of r²SCAN's value.", "in r²SCAN": {"guest's nearest atoms' distances, Å": {"Rh": [2.73, 2.73, 2.73, 2.73, 2.73, 2.73, 2.73, 2.73], "Al": [3.08, 3.08, 3.08, 3.08, 3.08, 3.08]}, "guest's Bader charge, e": 1.14, "guest's Bader volume, Å³": 15.9, "guest's moment, μB": 0.0, "relaxation volume, Å³": 19.6, "those distances in the perfect crystal, Å": {"Rh": [2.58, 2.58, 2.58, 2.58, 2.58, 2.58, 2.58, 2.58], "Al": [2.98, 2.98, 2.98, 2.98, 2.98, 2.98]}, "guest's distance from the site, Å": 0.0, "largest move of a host atom, Å": 0.15, "strain energy of the fixed cell, eV": 0.18, "atoms around the guest (x y z from it, Å)": "Rh -1.57 1.57 1.57; Rh -1.57 -1.57 1.57; Rh 1.57 -1.57 -1.57; Rh -1.57 -1.57 -1.57; Rh 1.57 1.57 -1.57; Rh -1.57 1.57 -1.57; Rh 1.57 -1.58 1.57; Rh 1.57 1.57 1.57; Al 0.00 0.00 3.08; Al 0.00 0.00 -3.08; Al 3.08 0.00 0.00; Al 0.00 3.08 0.00; Al 0.00 -3.08 0.00; Al -3.08 0.00 0.00"}}}, "compared": {"Rh-rich (where Al vacancies cost nothing)": {"lowest of these sites": {"r²SCAN": "Al site", "PBEsol": "Al site", "RPBE": "Al site", "optB86b-vdW": "Al site"}, "each route's highest saddle over the guest on its lowest site, or in a pair with a vacancy where that lies lower, eV": {"by Rh vacancies": {"r²SCAN": 9.61, "PBEsol": 9.8, "RPBE": 8.66, "optB86b-vdW": 9.27}, "by Al vacancies": {"r²SCAN": 2.21, "PBEsol": 2.09, "RPBE": 1.92, "optB86b-vdW": 1.95}}, "such a pair's depth under the lowest site, with its vacancy paid for and with no clusters, eV": {"on Al sites": {"r²SCAN": 0.55, "PBEsol": 0.4, "RPBE": 0.43, "optB86b-vdW": 0.44}}, "lowest of these routes": {"r²SCAN": "by Al vacancies", "PBEsol": "by Al vacancies", "RPBE": "by Al vacancies", "optB86b-vdW": "by Al vacancies"}}, "Al-rich (where Rh vacancies cost nothing)": {"lowest of these sites": {"r²SCAN": "Al site", "PBEsol": "Al site", "RPBE": "Al site", "optB86b-vdW": "Al site"}, "each route's highest saddle over the guest on its lowest site, eV": {"by Rh vacancies": {"r²SCAN": 3.71, "PBEsol": 3.6, "RPBE": 3.47, "optB86b-vdW": 3.64}, "by Al vacancies": {"r²SCAN": 3.45, "PBEsol": 3.63, "RPBE": 3.08, "optB86b-vdW": 3.25}}, "lowest of these routes": {"r²SCAN": "by Al vacancies", "PBEsol": "by Rh vacancies", "RPBE": "by Al vacancies", "optB86b-vdW": "by Al vacancies"}}}, "notes_on_the_results": {"doubts": ["In r²SCAN the guest and a vacancy on the Rh sites still attract by 0.41 eV when 4.21 Å apart. If that comes from the cell's size, that site's solution, binding and activation energies are off by up to as much.", "The route by Rh vacancies has doubts, which its own record lists.", "The route by Al vacancies has doubts, which its own record lists."]}, "run_times": ["r²SCAN relaxation of the perfect supercell, in our DFT code (108 atoms): 87 s on 16 vCPUs (AMD EPYC).", "r²SCAN single points at the full cutoff, on the fine mesh with a search for lower electronic states, and on the coarse mesh, in our DFT code, 3 runs (108 atoms): 45 to 54 s each on one H100.", "single points in PBEsol, RPBE, optB86b-vdW, in our DFT code, 3 runs (108 atoms): 11 to 14 s each on one H100.", "relaxations of a reference crystal or molecule in each functional, in our DFT code, 8 runs (1 to 4 atoms): 5 to 47 s each on 8 vCPUs (AMD EPYC).", "a search for single sites' forms with the learned potential PET-OMat-S 1.0, which only proposes structures, 2 runs (108 atoms): 34 to 44 s each on 4 vCPUs (AMD EPYC).", "r²SCAN relaxations of one site, in our DFT code, 2 runs (108 atoms): 34 to 53 s each on 8 vCPUs (AMD EPYC 9755)."]}